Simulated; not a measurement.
{"step": "WO2Cl2* + Si* → WO2Cl* + SiCl*", "covered_by": "Si*, 18 in the cell, or 14.5 a nm²", "face": "tetragonal WSi₂(112)", "about": "Part of a network of reactions for the thermal atomic layer deposition of WSi2 on itself. The slab was cut from the crystal at rev-vdW-DF2's lattice (a = 3.226, c = 7.858 Å), and is 8.4 Å thick, with its lowest 57% of atoms held and Si outermost. In rev-vdW-DF2 it had the lowest surface energy of 19 endings of 9 low-index faces that aren't polar, each in its smallest cell, at chemical potentials midway between those of the film's equilibria with its two neighbouring solids. In rev-vdW-DF2's tests of this slab with Cl, CO and an adatom, a finer k-mesh than the energies' moved an energy of adsorption by up to 0.005 eV (0.3%), a wider cell (where the site was the same) by 0.04 eV (2.4%), and more held layers by 0.09 eV (5.5%), where the percentages are of those energies' mean size. Its outer atoms shift off their symmetric places, in patterns that lie within 0.02 eV a cell of one another. The film is taken to be this form of the crystal, though it may grow in another, or be amorphous.", "method": "Plane-wave PAW DFT in our DFT code. rev-vdW-DF2 made the structures and vibrations, from starts that learned potentials proposed, and r²SCAN+rVV10, optB88-vdW and RPBE are single points on those structures. optB88-vdW is close kin to rev-vdW-DF2, so their agreement shows little. RPBE has no dispersion, so it binds large fragments too weakly, to the slab and to each other. A star marks what is adsorbed. Energies are electronic, with no zero-point energy unless they say so. PET-MAD ran with D3 dispersion. The slab is W24Si60, with its lowest 48 atoms held, in a cell of 1.24 nm² by 27.5 Å, with a dipole correction. Its k-mesh is 2×2 shifted for structures and 3×3 for energies, which are extrapolated from a Gaussian smearing of 0.2 eV. Each energy had a search for lower electronic states. rev-vdW-DF2's also tested for a magnet, and the other methods have spin only where it found one. In a bond or a structure the slab's atoms are marked (s) and the layer's (l), and z is from the slab's highest atom under the layer alone. Atoms count as bonded within 1.22 times the sum of their covalent radii plus 0.1 Å, and hollows of different stacking aren't told apart. Wavenumbers are with the slab held still, so by the reduced mass the stretch of a bond to one of its atoms is too low, by up to about half where that atom is much the lighter. The layer is held still too, so the stretch of a heavy atom's bond to one of its light atoms can be several times too low. The layer serves as the surface. Its atoms stay near their places in the lowest arrangement found in which all touch the slab, and none of the slab's moves by over about 1.8 Å. Each energy is taken against that layer alone. Whatever the equation names is added to the whole layer. Whether such a layer would form, or last at a process's temperature, isn't tested here. Each reactant and product is at its lowest found, in a cell of its own with the whole layer.", "the_layer_alone_in_rev-vdW-DF2": {"copies_by_their_bonds": {"Si to 1 Si": 7, "Si to 2 Si and 1 W": 6, "Si to 2 Si": 2, "Si to 1 Si and 1 W": 1, "Si to 3 Si and 1 W": 1, "Si to 3 Si": 1}, "contacts_of_bonding_length_between_copies": {"Si–Si": 27}, "it_rebuilds_the_face": "It moves atoms of the slab by up to about 1.4 Å."}, "search": "The learned potential PET-MAD began 18 scans and 40 guesses with the bonds half made, and refined the lowest. DFT tried 1 of its lowest paths, and a lower one may exist. Moves between sites are taken to be faster than the step.", "known_errors": ["Against 15 barriers of small molecules on Ru, Rh, Ir and NiAl, derived from measurements (three are those of functionals that match molecular beams, one of them RPBE), the mean absolute error was 0.41 eV (46% of the mean size) in rev-vdW-DF2, 0.50 (55%) in r²SCAN+rVV10, 0.35 (39%) in optB88-vdW and 0.16 (18%) in RPBE. On average rev-vdW-DF2 put the 7 from the gas 0.56 eV (77%) too low, the 5 splittings on the surface 0.29 eV (31%) too low and the 3 recombinations 0.28 eV (22%) too high. In rev-vdW-DF2, 29 differences between them of over 0.2 eV (0.87 on average) were 58% off, and 86% had the right sign. So rev-vdW-DF2 missed our pass mark (0.2 eV and 25%, with differences under 50% off and 85% right in sign). RPBE met it. Trends between faces are barely tested. No measured case had a halogen, a precursor or a large ligand, or was on Mo or a silicide.", "In all 26 whole reactions that were checked against tabulated enthalpies (of metal halides, carbonyls and RuO₄), all four methods put the way from the gaseous precursor to the film too far uphill, by a mean 1.6 to 1.9 eV a molecule (47% to 57% of the mean size). Their spread doesn't show this error, and how it's shared among the steps is unknown.", "That check is of clean faces. Among spectators only two values were checked, water's binding among O on Ru and CO's barrier to burning among O on Rh (with 0.44 of a layer, against the measured 0.5), and the mean absolute error was 0.18 eV (20% of the mean size) in rev-vdW-DF2, 0.33 (37%) in r²SCAN+rVV10, 0.18 (21%) in optB88-vdW and 0.27 (30%) in RPBE. These are too few for a pass.", "A lower arrangement may exist. A fragment that is no step's reactant has seldom had such a start.", "Of 161 random states and tops on covered faces, a search twice as long from another seed found one lower by over 0.1 eV for 29 (18%), by 1.12 eV at most, and only a higher one for 25. It found one for 1 of the 2 that had none.", "In 14 random cases with no spin in the narrower cells, VASP's r²SCAN+rVV10 gave the saddles' heights over their two ends within 0.008 eV of this program's on average (1.0% of their mean size), and 0.04 eV at worst."], "outcome": "On the lowest proposed path DFT couldn't converge this step's saddle, so the barrier is only an estimate, which may be too high or too low. The top is no stationary point: DFT relaxed it with its reacting coordinates held where PET-MAD's path was highest, and with springs on any other bond within the adsorbate that was about to part. ", "top_above_the_reactants_eV": {"clean": {"rev-vdW-DF2": 0.75, "RPBE": 0.7}}, "in_rev-vdW-DF2": {"apart": {"WO2Cl2*": "W to 1 Si; O to 1 Si", "Si*": "Si to 3 Si", "SiCl*": "Si to 3 Si"}, "at_the_top": {"bonds_to_the_slab_Å": {"W1–Si(l)": [2.49, 2.55, 2.85, 3.04], "Cl3–Si(l)": [2.17], "O4–Si(l)": [1.7], "O5–Si(l)": [1.68], "Si6–Si(l)": [2.32, 2.34, 2.48]}, "own_bonds_Å": {"W1–Cl2": 2.52, "W1–Cl3": 2.85, "W1–O4": 1.94, "W1–O5": 1.98, "W1–Si6": 2.51, "Cl2–Si6": 2.55}, "bader_charge_e": -2.36, "bader_charges_e": {"W1": 1.39, "Cl2": -0.55, "Cl3": -0.68, "O4": -1.34, "O5": -1.33, "Si6": 0.14}, "work_function_eV": {"the_layer_alone": 4.77, "with_it": 5.21}, "wavenumbers_cm-1": "102i 54 87 90 102 108 138 145 236 263 283 292 305 412 480 496 571 619"}}, "notes": ["The equation's Si* is a further atom on the whole layer, which is often bound more weakly than the layer's own, and its coverage isn't the layer's. Handing the same piece to the layer's own atoms is another step, the plain splitting."], "doubts": ["Some of these results are doubtful; see the notes after them."], "notes_on_the_results": {"doubts": ["WO2Cl2* moves distant atoms of the slab or the layer by up to 0.54 Å, so its energy may include a change of the face itself.", "On PET-MAD 13 of 112 starts of WO2Cl2* on the clean face broke up, so it may split as it lands. Its state is only the lowest that stayed whole.", "SiCl* moves an atom of the slab or the layer by 1.36 Å, so it doesn't simply lie on the face as that was cut.", "The top moves an atom of the slab or the layer by 1.09 Å, so it doesn't simply lie on the face as that was cut.", "The clean face's top moves an atom of the slab by 0.79 Å, so it doesn't simply lie on the face as that was cut."]}, "run_times": ["a search for a fragment's layers with the learned potential PET-MAD (113 atoms): 3,032 s on 16 vCPUs (AMD EPYC).", "anneals by molecular dynamics, and relaxations with a learned potential, and not DFT (102 atoms): 103 s on one shared H100.", "relaxations with a learned potential, and not DFT (102 atoms): 2 s on one shared H100.", "rev-vdW-DF2 relaxation of a slab in our DFT code, 5 runs (102 atoms): 54 to 123 s each on 16 vCPUs (AMD EPYC, Intel Xeon).", "rev-vdW-DF2 single point on a slab in our DFT code, with a search for lower electronic states, 4 runs (102 to 108 atoms): 28 to 292 s each on 16 vCPUs (AMD EPYC).", "a search for a fragment's poses with the learned potential PET-MAD (107 atoms): 1,955 s on 16 vCPUs (AMD EPYC).", "a search for a step's saddles with the learned potential PET-MAD (108 atoms): 1,978 s on 16 vCPUs (AMD EPYC).", "rev-vdW-DF2 search for a saddle and its ends in our DFT code, with the learned potential PET-MAD choosing the steps (108 atoms): 778 s on 16 vCPUs (AMD EPYC).", "r²SCAN+rVV10 single point on a slab in our DFT code, with a search for lower electronic states, 2 runs (102 to 108 atoms): 154 to 223 s each on 16 vCPUs (AMD EPYC, Intel Xeon).", "optB88-vdW single point on a slab in our DFT code, with a search for lower electronic states, 2 runs (102 to 108 atoms): 45 to 128 s each on 16 vCPUs (AMD EPYC, Intel Xeon).", "RPBE single point on a slab in our DFT code, with a search for lower electronic states, 2 runs (102 to 108 atoms): 51 to 55 s each on 16 vCPUs (AMD EPYC, Intel Xeon).", "rev-vdW-DF2 force constants of an adsorbate by finite differences in our DFT code (108 atoms): 513 s on 16 vCPUs (AMD EPYC)."]}